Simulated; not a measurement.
{"formula": "Sr2GaTaO6", "space_group": "I4/m", "property": "point defect", "of": {"defect": "Li on Sr's site"}, "method": {"name": "r²SCAN supercell at one k-point, searched from several starting structures in PBEsol, corrected for its size, and set against HSE06's band edges", "program": "VASP 6.6.1, with our DFT code for the band edges and the permittivity, and pydefect 0.10.1 for the correction", "known_error": "Twenty-four acceptors' levels were 0.26 eV from measured ones on average, and mostly too deep, and localised holes were up to 0.8 eV too deep; formation energies were 0.5 eV off for Schottky and Frenkel pairs, nearly all in halides, and a like calculation of neutral oxygen vacancies was 0.8 eV off."}, "notes": ["Charges from +1 to −1 were calculated, in a supercell of 60 atoms whose images lie 9.6 Å apart. There, at one mean-value k-point, away from Γ, VASP relaxed eleven defect structures with PBEsol, and then, with r²SCAN, the best at each charge that the defect held. A relaxation stops, often at its first step in the second functional, once it is predicted to gain under 4 meV more in the first or 8 meV in the second, and that gain is counted. One that runs out of steps may have up to 50 meV left. The size correction (after Kumagai and Oba) uses a static permittivity of 25 to 27 by axis.", "The remaining notes are on the crystal's structure and ground state.", "In a wide-gap oxide of Ti, V, Nb, Ta, Mo or W, the gap in r²SCAN is typically 0 to 15% below the measured edge of absorption, by our tests.", "With spin–orbit coupling a gap in r²SCAN is usually too narrow, so it needn't be nearer the real one than the gap without."], "caution": "Some of these results are doubtful; see the notes after them.", "structure": {"cell": {"a": 5.561, "c": 7.927}, "sites": [["Sr", "4d", 0, 0.5, 0.25], ["Ga", "2a", 0, 0, 0], ["Ta", "2b", 0, 0, 0.5], ["O", "4e", 0, 0, 0.2503], ["O", "8h", 0.2222, 0.2777, 0]], "relaxed_in": "r²SCAN", "starting_structure": "a measured one from the Crystallography Open Database"}, "values": {"host_band_gap_eV": 5.66, "stable_charges": [1, 0, -1], "transition_levels": [{"charges": "+1/0", "above_valence_band_eV": null, "below_conduction_band_eV": null}, {"charges": "0/-1", "above_valence_band_eV": 0.74, "below_conduction_band_eV": 4.93, "kind": "hole localised at the defect"}], "formation_energy_with_fermi_level_at_valence_band_top_eV": {"+1": 2.11, "0": 2.64, "-1": 3.38}, "formation_energy_with_fermi_level_in_mid_gap_eV": 0.55, "growth_for_these_energies": {"favours_the_defect": "most", "chemical_potentials_from_elements_at_0_K_eV": {"Li": -2.79, "Sr": -5.57}, "in_equilibrium_with": ["O₂ gas at 1000 K and 1 bar", "solid LiGaO₂ from the Materials Project", "solid Sr₂Ta₂O₇ from the Materials Project"]}, "unpaired_electrons": {"+1": 0, "0": 1, "-1": 0}, "capture_of_a_carrier": {"charge_before": 0, "captures": "electron", "zero_phonon_line_eV": 4.93, "relaxation_energy_eV": 1.12, "mean_phonon_energy_meV": 55, "huang_rhys_factor": 20.4, "classical_barrier_to_nonradiative_capture_eV": 3.25, "emission_peak_if_radiative_eV": 3.81, "emission_width_at_300_K_eV": 0.66}}, "ground_state": {"method": "r²SCAN", "program": "our DFT code", "energy_above_hull_meV_per_atom": 0, "magnetic_order": "none"}, "notes_on_the_results": {"notes": ["Aligned by the mean electrostatic potential, HSE06's valence-band top lies 0.76 eV below r²SCAN's, and its conduction-band bottom 0.32 eV above r²SCAN's, whose gap is 4.59 eV with the supercell's settings. These values leave out spin–orbit coupling, which narrows the ground state's gap by 0.11 eV. Unless it is said below, a deep level stays put while those edges move, so its depth changes by that edge's shift.", "The level (+1/0) isn't settled, since if the localised hole comes out too deep, it comes out too near the valence band. The crossing (+1/−1) doesn't depend on that, and lies 0.64 eV above the valence-band top. At the level (0/−1) the hole is localised on a single O (one with 1 Ga, 3 Sr and 1 Ta neighbours). Its energy is taken from the orbital that it empties, in the distorted cell with that orbital filled, since r²SCAN would spread it out, and moves with the valence-band top from r²SCAN to HSE06.", "At a charge of −1, it has 6 O at 2.03 to 2.81 Å, where Sr had 12 O at 2.64 to 2.95 Å (of which 6 O are now 3.17 to 3.65 Å away), and lies 0.8 Å off the site. At a charge of +1, it has 9 O at 2.09 to 2.98 Å, where Sr had 12 O at 2.64 to 2.95 Å (of which 3 O are now 3.30 to 3.51 Å away), and lies 0.6 Å off the site, and one O atom has moved 1.6 Å off its site, and two O have formed a bond of 1.51 Å. At a charge of 0 the defect has the localised hole. 70% of its orbital is on one O, with 7% on another O nearby. The first O's bond to Ta, of 1.95 Å, lengthens by 0.17 Å, its bond to Ga, of 1.96 Å, lengthens by 0.03 Å, and its 3 bonds to Sr, of 2.79 to 3.07 Å, change by between −0.11 and +0.10 Å. Farther out, one Li at 2.64 Å moves most, by 1.07 Å outwards.", "At a charge of 0 the defect can capture an electron from the conduction-band bottom, which frees 4.93 eV. The atoms then move, by 4.4 amu^½ Å in mass-weighted distance, and give 1.12 eV to phonons, so the emission peaks at 3.81 eV. Of that relaxation, 0.45 eV is the correction for the cell's size, mostly for the ions' polarisation beyond it. The motion and its forces are only those within the cell. By the forces that set off that motion, the phonons' mean energy is 55 meV, and so the Huang–Rhys factor is 20. That makes the band 0.58 eV wide at half its height in the cold, and 0.66 eV at 300 K. The two states' parabolas cross 3.3 eV up, which is the classical barrier to capture without light. Any error in HSE06's gap passes into these energies. Stiff modes rule the phonons' mean energy, so the Huang–Rhys factor is a lower bound. The electron is taken from its band's edge, though by this method it first traps itself in this crystal, by 0.56 eV, which would lower the zero-phonon line by as much. In our tests in GaN, this method's emission peaks were 0.15 to 0.9 eV too low.", "By this method a hole also traps itself in the perfect crystal, by 0.38 eV, so no more than the rest of its depth binds it to the defect.", "These numbers aren't settled, and are only for information. Counted from the valence-band top, the runs put the level (+1/0) at 0.54 eV.", "O₂ is taken as no richer than at 1000 K and 1 bar, and all else is at 0 K. With the Fermi level less than 2.28 eV below the conduction-band bottom its energy is below zero, so it would form until it had pushed the Fermi level back.", "The charge 0 is stable by only 0.10 eV, which is within this method's error, so it may not be stable at all. This Li has no valence electron left to give once the defect's charge is −1, so at +1 the further holes are on the host's atoms. Only the nearest neighbours are listed, so longer bonds may be left out. In such a compound of Ta, HSE06's gap may be too wide as well as too narrow, and the levels' depths err with it. The edges' error also passes into the formation energies of charged states, and of those with a shallow or localised carrier."]}, "run_times": {"this_property": ["Our DFT code, HSE06 single point with band energies (10 atoms, 4×4×4 k-mesh, bands at 3 k-points): 24 s on 16 vCPUs (AMD EPYC).", "Our DFT code, r²SCAN single point with band energies (10 atoms, 6×6×6 k-mesh, bands at 4 k-points): 11 s on 4 vCPUs (AMD EPYC).", "Our DFT code, r²SCAN DFPT Γ-point phonons, permittivity and Born charges with their ground state (10 atoms, 4×4×4 k-mesh, further k-points of its own for the field's response): 21 s on 16 vCPUs (Intel Xeon).", "pydefect, finite-size charge corrections, 25 runs: 1 to 3 s each on 4 vCPUs (AMD EPYC), summing to 57 s.", "Its runs, timed or not, include those on the perfect crystal, and any on an element, but not those behind its hull of competing phases."]}}